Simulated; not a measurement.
{"formula": "PbO2", "space_group": "P4_2/mnm", "property": "band gap", "method": {"name": "HSE06, without phonons or spin–orbit coupling, but for the values that name the coupling", "program": "dft", "known_error": "In our tests HSE06 closed several narrow gaps, of up to 0.3 eV, and an optical one of 0.75 eV. A zero can also be false where the real crystal has a lower symmetry."}, "notes": ["The calculation keeps the crystal's symmetry, so it could miss a gap that needs orbitals or charges to order, or atoms to pair.", "The change that spin–orbit coupling makes to the gap is from HSE06 made self-consistent with it.", "A gap that the coupling opens usually lies between inverted bands."], "caution": "The crystal's structure or ground state is in some doubt; see the notes after the results.", "values": {"band_gap_eV": 0.0, "band_gap_with_spin_orbit_eV": 0.05}, "measured": ["Measured: optical gap 1.7 eV (β)."], "structure": {"cell": {"a": 4.987, "c": 3.403}, "sites": [["Pb", "2a", 0, 0, 0], ["O", "4f", 0.3073, 0.3073, 0]], "relaxed_in": "r²SCAN", "starting_structure": "a calculated one from the Open Quantum Materials Database"}, "ground_state": {"method": "r²SCAN", "program": "dft", "energy_above_hull_meV_per_atom": 0, "band_gap_eV": 0.0, "band_gap_with_spin_orbit_eV": 0.0, "magnetic_order": "none"}, "notes_on_the_results": {"notes": ["The bands touch, cross or nearly do, so any gap is under 0.05 eV.", "The band edges aren't followed once the gap has closed, so how far the bands overlap or have crossed is unknown.", "The remaining notes are on the crystal's structure and ground state.", "The crystal's relaxation began in space group Pnnm with 6 atoms in the primitive cell, and ended within 0.03 Å of the higher symmetry of space group P4_2/mnm.", "The ground state's bands, in r²SCAN, touch or overlap only slightly, and that functional can close a real gap."]}, "run_times": {"this_property": ["HSE06 single point with band energies (6 atoms, 250 k-points, bands at 8 k-points): 81 s on 16 vCPUs (AMD EPYC).", "HSE06+SOC single point with band energies, 3 runs (6 atoms, 250 k-points): from 1.8 min (bands at 4 k-points) to 2.1 min (bands at 3 k-points) on 16 vCPUs (AMD EPYC), summing to 5.7 min.", "Together these used 1.9 vCPU-hours."]}}